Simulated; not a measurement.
{"formula": "B17H17S2", "space_group": "P-1", "property": "Bader charges", "method": {"name": "r²SCAN+rVV10, with Bader's analysis of the density", "program": "our DFT code", "known_error": "In our tests on over 100 crystals, our DFT code's and VASP's mean charges of an element differed by 0.01 e in the median, and by about 0.3 e at most, in perchlorates, where our DFT code's match a calculation with all the electrons."}, "notes": ["Sites are numbered by element in the order of the structure's list, and are given only where an element's atoms differ by 0.05 e or more.", "A Bader charge is not an oxidation state: in a salt it's usually smaller, and in an alloy it also counts how the atoms share the space.", "Our own script averages the atoms' charges, and gives any maximum of the density on a bond between two like atoms of a non-metal or metalloid to those atoms.", "The remaining notes are on the crystal's structure and ground state.", "In a crystal of molecules, the gap in r²SCAN+rVV10 was typically 35 to 45% narrower than by G₀W₀ in our tests."], "values": {"mean_charges_e": {"B": 0.71, "H": -0.59, "S": -1.01}, "charges_of_unlike_sites_e": {"B1": 0.95, "B2": 0.54, "B3": 1.23, "B4": 0.97, "B5": -0.25, "B6": 0.7, "B7": 0.71, "B8": 0.62, "B9": 0.91, "B10": 0.76, "B11": 0.53, "B12": 1.08, "B13": 0.13, "B14": 1.17, "B15": 0.64, "B16": 0.81, "B17": 0.61, "H1": -0.59, "H2": -0.59, "H3": -0.57, "H4": -0.6, "H5": -0.6, "H6": -0.6, "H7": -0.59, "H8": -0.58, "H9": -0.6, "H10": -0.6, "H11": -0.58, "H12": -0.6, "H13": -0.63, "H14": -0.59, "H15": -0.59, "H16": -0.58, "H17": -0.6, "S1": -1.09, "S2": -0.92}, "mean_basin_volumes_Å3": {"B": 6.2, "H": 10.5, "S": 25.3}}, "structure": {"cell": {"a": 6.849, "b": 9.621, "c": 11.479, "alpha": 100.58, "beta": 97.32, "gamma": 110.26}, "sites": [["B", "2i", 0.039, 0.1073, 0.2209], ["B", "2i", 0.0666, 0.7564, 0.8133], ["B", "2i", 0.0777, 0.2821, 0.3366], ["B", "2i", 0.1588, 0.6611, 0.6997], ["B", "2i", 0.1795, 0.0687, 0.7795], ["B", "2i", 0.2125, 0.2313, 0.728], ["B", "2i", 0.2193, 0.9509, 0.8665], ["B", "2i", 0.274, 0.0811, 0.6457], ["B", "2i", 0.2934, 0.2663, 0.8844], ["B", "2i", 0.3321, 0.6678, 0.2296], ["B", "2i", 0.3441, 0.8278, 0.8023], ["B", "2i", 0.3611, 0.8142, 0.6538], ["B", "2i", 0.3895, 0.0049, 0.7568], ["B", "2i", 0.4188, 0.6784, 0.082], ["B", "2i", 0.4381, 0.2738, 0.659], ["B", "2i", 0.4442, 0.8603, 0.3314], ["B", "2i", 0.4583, 0.3859, 0.8067], ["H", "2i", 0.0086, 0.6881, 0.8868], ["H", "2i", 0.0597, 0.2561, 0.6935], ["H", "2i", 0.077, 0.133, 0.3365], ["H", "2i", 0.1538, 0.5366, 0.6978], ["H", "2i", 0.19, 0.1063, 0.181], ["H", "2i", 0.1744, 0.0047, 0.5486], ["H", "2i", 0.1575, 0.5862, 0.2292], ["H", "2i", 0.2011, 0.312, 0.9533], ["H", "2i", 0.2528, 0.3756, 0.3722], ["H", "2i", 0.2608, 1.0003, 0.9731], ["H", "2i", 0.2973, 0.6001, -0.0086], ["H", "2i", 0.3473, 0.9034, 0.3978], ["H", "2i", 0.4155, 0.2208, 0.9493], ["H", "2i", 0.4468, 0.3262, 0.573], ["H", "2i", 0.4872, 0.8247, 0.8706], ["H", "2i", 0.4851, 0.517, 0.8195], ["H", "2i", 0.511, 0.8089, 0.615], ["S", "2i", 0.0995, 0.712, 0.5475], ["S", "2i", 0.325, 0.8411, 0.1583]], "relaxed_in": "r²SCAN+rVV10", "starting_structure": "a measured one from the Crystallography Open Database"}, "ground_state": {"method": "r²SCAN+rVV10", "program": "our DFT code", "energy_above_hull_meV_per_atom": 43, "magnetic_order": "none"}, "notes_on_the_results": {"notes": ["The basins leave out 2% of the cell, where the density is under 0.001 electrons per bohr³."]}, "run_times": {"this_property": ["Our DFT code, r²SCAN+rVV10 single point with Bader charges (72 atoms, 72 k-points): 1.9 min on 16 vCPUs (AMD EPYC)."]}}